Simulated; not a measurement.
{"property": "XPS core-level shifts at a defect", "host": "monoclinic ZrO₂", "formula": "ZrO2", "space_group": "P2_1/c", "defect": "Ti on a site of Zr", "symbol": "Ti_Zr(0)", "charge": 0, "series": ["Core-level shifts of the host's atoms around a guest on a site of Zr in monoclinic ZrO₂"], "method": "Every value is calculated by DFT, and not measured, in the plane-wave PAW program VASP 6.6.1. The cell has 144 sites, on a lattice from r²SCAN in our DFT code, with one mean-value k-point, a cutoff of 410 eV and the PAW files O, Ti_sv and Zr_sv. The start is the lowest state of this charge in an earlier search of many sites, shapes and spins, in r²SCAN and HSE06. Its relaxation is in the meta-GGA r²SCAN, as a closed shell. That state's bonds, charges and core levels are used to choose at most three atoms, within 5.5 Å of the defect. On that structure, r²SCAN, the screened hybrid HSE06 and the GGA PBEsol give each one's binding energy as the difference of two total energies (ΔSCF), without and with a whole core hole. Its electron leaves the cell, the valence electrons relax, and the atoms and the other core electrons are held. The hole has no spin, and there is no spin–orbit coupling. Such an energy holds a constant of the PAW file, so only its shift is given, from a reference in the same supercell. Our own code aligns each cell with the perfect one by its far atoms' core levels, and takes out the potential of a charged defect's images, as Kumagai and Oba's point charges (Phys. Rev. B 89, 195205) in the crystal's calculated static permittivity. Bader charges are from critic2, with the smooth valence density summed in the whole density's basins, so they can differ from all-electron ones. The warm-ups start from neutral atoms' density, which in a charged cell draws a harmless warning from VASP's mixer (BRMIX).", "definitions": "A positive shift is to a higher binding energy. It's that between two peaks of one sample, with one Fermi level, in the limit of few defects. A defect that moves the Fermi level also moves all the peaks together, which isn't counted. A charged defect's own potential is counted, with no screening by free carriers or by a nearby defect of the other sign. The initial-state part is from the Kohn–Sham core level in the ground state, and the screening part is the rest, which is negative where the electrons screen the hole better than at the reference. The final state is the one that an SCF with a closed shell reached, and there are no satellites, widths or intensities. Few atoms lie beside a dilute defect, so a shift doesn't show that its peak could be seen. A small v is a vacancy.", "lab_check": "This method missed its lab check, whose mark was a mean miss of 25%. On 36 shifts of a host's atom with one or two known bonds changed, r²SCAN's mean miss was 0.63 eV, or 56% of the measured shifts' mean size (59% in HSE06 and 52% in PBEsol). Of the 34 that were measured at 0.3 eV or more, it gave 33 the right sign and 1 almost no shift, but it gave the smaller shift of Si–H in silicon the wrong sign. All are lines of O, C, Si, Ge or As, so no metal's line was checked, and none was measured at a lone defect in a bulk crystal. They are of the same bond at a surface, at an interface or in a film, where its strain, screening and charge differ. Our shift was too large in 13 of the 14 where our defect was charged (mostly O–H), and too small in 15 of the 22 where it was neutral. On 6 shifts between two forms of a guest, mostly in heavily doped or implanted samples, r²SCAN's mean miss was 2.55 eV (89%), with every sign right. Most of that miss is from two shifts in SiO₂ between forms of opposite charge, which it made about 2.5 times too large.", "known_error": "In our tests in r²SCAN, a cell about twice as large moved 35 shifts at 16 charged defects by a mean 0.02 eV (1.5% of their mean size) and at most 0.08, and 12 shifts at 6 neutral ones by a mean 0.04 eV (6%) and at most 0.15, at a deep defect in silicon. A cutoff of 600 eV with harder PAW files for the light elements moved 20 shifts by a mean 0.01 eV (0.7%). Like atoms' core levels in the perfect cells differ by up to 0.04 eV, and mostly by under 0.01, so a shift of under 0.1 eV means little. Searching 61 defects again, with three times the random moves, found a lower state at 7 of their 183 stable charges (4%).", "notes": ["Ti's own line isn't given, as this defect is the reference for Ti's other forms in this crystal."], "lines": [{"line": "O 1s", "atom": "O2", "which": "the O whose bonds the defect changes most, or one of several such, which is on or near a site of its own, 1.9 Å from the nearest part of the defect", "neighbours_in_r²SCAN": "1 Ti at 1.88 Å and 2 Zr at 2.14 to 2.21 Å", "Bader_charge_in_r²SCAN_e": -1.22, "against": "the line of O on the same kind of site in the perfect crystal", "shift_eV": {"r²SCAN": 0.13, "HSE06": 0.16, "PBEsol": 0.12}, "shift_from_the_mean_line_of_all_its_sites_eV": {"r²SCAN": -0.09, "HSE06": -0.09, "PBEsol": -0.1}, "agreement_between_methods": "The three methods agree on the sign. They span 0.04 eV, or 29% of their mean size.", "parts_in_r²SCAN_eV": {"initial_state": 0.37, "screening": -0.24}, "alignment_and_images_included_in_r²SCAN_eV": -0.05, "reference_sites_in_r²SCAN": [{"share": 0.5, "neighbours": "4 Zr at 2.15 to 2.27 Å", "Bader_charge_e": -1.36, "shift_from_the_mean_eV": 0.22}, {"is_this_atom's": true, "share": 0.5, "neighbours": "3 Zr at 2.05 to 2.16 Å", "Bader_charge_e": -1.3, "shift_from_the_mean_eV": -0.22}]}, {"line": "O 1s", "atom": "O8", "which": "of the O at and around the defect, the one with the largest negative initial-state shift, which is on or near a site of its own, 2.3 Å from the nearest part of the defect", "neighbours_in_r²SCAN": "3 Zr at 2.13 to 2.22 Å and 1 Ti at 2.33 Å", "Bader_charge_in_r²SCAN_e": -1.33, "against": "the line of O on the same kind of site in the perfect crystal", "shift_eV": {"r²SCAN": -0.23, "HSE06": -0.24, "PBEsol": -0.23}, "shift_from_the_mean_line_of_all_its_sites_eV": {"r²SCAN": -0.01, "HSE06": 0.01, "PBEsol": -0.01}, "agreement_between_methods": "The three methods agree on the sign. They span 0.01 eV, or 4% of their mean size.", "parts_in_r²SCAN_eV": {"initial_state": -0.15, "screening": -0.08}, "alignment_and_images_included_in_r²SCAN_eV": -0.05, "reference_sites_in_r²SCAN": [{"is_this_atom's": true, "share": 0.5, "neighbours": "4 Zr at 2.15 to 2.27 Å", "Bader_charge_e": -1.36, "shift_from_the_mean_eV": 0.22}, {"share": 0.5, "neighbours": "3 Zr at 2.05 to 2.16 Å", "Bader_charge_e": -1.3, "shift_from_the_mean_eV": -0.22}]}], "structure_in_r²SCAN": {"shape": "One Ti lies on a 7-fold site of Zr, with 7 O at 1.88 to 2.33 Å.", "largest_force_eV_per_Å": 0.03, "triplet_above_the_closed_shell_at_this_structure_and_k_point_eV": 3.71, "nearest_and_most_shifted_atoms": {"columns": "atom, x, y and z (Å from the defect's middle), Bader charge (e), and initial-state shift (eV; O 1s and Zr 3d) from its own site in the perfect crystal, or for one of the defect's own atoms from its reference", "rows": ["Ti1 0.000 0.000 0.000 +2.31 –", "O2 1.066 -1.371 -0.715 -1.22 +0.37", "O3 1.547 1.119 0.260 -1.23 +0.21", "O4 0.664 -0.615 1.816 -1.25 +0.16", "O5 -0.713 1.434 -1.356 -1.32 -0.05", "O6 -1.589 -1.033 0.916 -1.33 -0.03", "O7 -1.233 -1.044 -1.673 -1.33 -0.13", "O8 -1.173 1.604 1.219 -1.33 -0.15", "Zr9 2.377 0.475 2.181 +2.66 +0.02", "Zr10 -0.512 -2.123 2.583 +2.66 +0.01", "Zr11 0.321 -2.122 -2.653 +2.66 -0.02", "Zr12 -2.305 -2.546 -0.437 +2.67 -0.04", "Zr13 -2.284 2.611 -0.415 +2.66 -0.07", "Zr14 -2.730 0.480 2.177 +2.66 -0.04", "Zr15 -1.879 0.457 -3.034 +2.66 -0.07", "O16 2.067 1.972 -2.344 -1.30 +0.01", "Zr17 2.822 -2.568 -0.432 +2.66 +0.11", "O18 3.920 1.593 1.188 -1.36 +0.09", "O19 -3.521 -4.062 0.296 -1.30 -0.08"]}, "primitive_cell_Å": ["5.1534 0.0000 -0.0098", "0.0000 5.2249 0.0000", "-0.8617 0.0000 5.2606"], "supercell_matrix": [[-1, -2, -1], [1, -2, 1], [-2, 1, 1]], "nearest_image_Å": 12.5}, "run_times": ["r²SCAN relaxation in VASP, with core levels and a triplet's single point (144 atoms): 872 s on 16 vCPUs (AMD EPYC).", "r²SCAN relaxation of the perfect cell in VASP, with core levels and Bader charges (144 atoms): 405 s on 16 vCPUs (AMD EPYC).", "r²SCAN single point in VASP, and its Bader charges in critic2, 2 runs (144 atoms): 231 to 312 s each on 16 vCPUs (AMD EPYC).", "r²SCAN single points without a core hole and with each, in VASP, from a semilocal warm-up, 2 runs (144 atoms): 598 to 879 s each on 16 vCPUs (AMD EPYC).", "HSE06 single point without a core hole, in VASP, from a semilocal warm-up, 2 runs (144 atoms): 667 to 1,351 s each on 16 vCPUs (AMD EPYC, Intel Xeon).", "HSE06 single point with a core hole, in VASP, from a semilocal warm-up, 4 runs (144 atoms): 926 to 1,271 s each on 16 vCPUs (AMD EPYC).", "PBEsol single points without a core hole and with each, in VASP, from a semilocal warm-up, 2 runs (144 atoms): 331 to 523 s each on 16 vCPUs (AMD EPYC).", "PBEsol single point without a core hole, in VASP, from a semilocal warm-up (144 atoms): 140 s on 16 vCPUs (AMD EPYC)."]}